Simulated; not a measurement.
{"formula": "Li2AuSb", "space_group": "F-43m", "property": "relaxed structure and formation energy", "method": {"name": "r²SCAN", "program": "dft", "known_error": "On compounds other than oxides and halides in our tests, it missed measured formation enthalpies by 0.06 eV per atom and volumes by 1.6% on average. Its competing phases and elements may have used one too. Put on one zero, their energies agreed within 0.13 meV per atom in nine of ten, but about one magnetic run in fifty ended in another state."}, "notes": ["A learned potential took the relaxation's first steps, and DFT finished it. No distortion of lower symmetry was looked for, except any that an order of spins or orbitals brings, so the crystal may be unstable against one.", "The values with spin–orbit coupling rest on a further run, with no atom moved. All the others leave it out.", "The hull is built from a list of measured and predicted phases of these elements, in the same method. Most of those were relaxed by a learned potential and then loosely by DFT, which in a few left the potential's cell as it was.", "In our tests the cohesive energies of 22 transition metals missed by 0.4 eV per atom on average, and a compound carries its elements' errors in proportion.", "The states at the Fermi level are averaged over about 0.1 eV.", "A label such as Li1 counts that element's sites, in the structure's order.", "The formation energy is relative to bcc Li, fcc Au and rhombohedral Sb."], "caution": "Some of these results are doubtful; see the notes after them.", "values": {"formation_energy_eV_per_atom": -0.582, "energy_above_hull_meV_per_atom": 6, "cohesive_energy_eV_per_atom": 2.86, "band_gap_eV": 0.0, "states_at_fermi_level_per_eV_per_atom": 0.05, "unenhanced_sommerfeld_coefficient_mJ_per_K2_per_mol_of_atoms": 0.12, "density_g_per_cm3": 7.85, "volume_Å3_per_atom": 17.6, "magnetic_order": "none", "formation_energy_with_spin_orbit_eV_per_atom": -0.586, "band_gap_with_spin_orbit_eV": 0.0, "states_at_fermi_level_with_spin_orbit_per_eV_per_atom": 0.05, "dimensions_of_bonding": 3, "is_polar": false, "nearest_neighbours_Å": {"Li–Au": 2.84, "Li–Li": 2.84, "Li–Sb": 2.84}, "neighbours": {"Li1": "4 Li at 2.84 Å, 4 Sb at 2.84 Å and 6 Au at 3.28 Å", "Li2": "4 Au at 2.84 Å, 4 Li at 2.84 Å and 6 Sb at 3.28 Å", "Au": "10 Li (4 at 2.84 and 6 at 3.28 Å) and 4 Sb at 2.84 Å", "Sb": "10 Li (4 at 2.84 and 6 at 3.28 Å) and 4 Au at 2.84 Å"}, "lowest_mixture_of_other_formulas": [{"formula": "LiAuSb", "space_group": "F-43m", "share_of_atoms": 0.462, "formation_energy_eV_per_atom": -0.502, "structure_is_from": "Alexandria"}, {"formula": "Li3Sb", "space_group": "P6_3/mmc", "share_of_atoms": 0.385, "formation_energy_eV_per_atom": -0.742, "structure_is_from": "the Materials Project"}, {"formula": "Li3Au5", "space_group": "Cmmm", "share_of_atoms": 0.154, "formation_energy_eV_per_atom": -0.457, "structure_is_from": "OQMD"}], "energy_above_that_mixture_meV_per_atom": 6}, "measured": ["Measured at an unlisted temperature: a = 6.442 Å (Zeitschrift für Metallkunde 59, 47, 1968; COD 1510216). The relaxed volume is 5.3% larger.", "Measured: volume 16.71 Å³/atom (diffraction)."], "structure": {"cell": {"a": 6.554}, "sites": [["Li", "4a", 0, 0, 0], ["Li", "4c", 0.25, 0.25, 0.25], ["Au", "4b", 0.5, 0.5, 0.5], ["Sb", "4d", 0.75, 0.75, 0.75]], "relaxed_in": "r²SCAN", "before_relaxation": {"source": "a measured one from the Crystallography Open Database", "space_group": "F-43m", "cell": {"a": 6.442}, "sites": [["Li", "4a", 0, 0, 0], ["Li", "4c", 0.25, 0.25, 0.25], ["Au", "4b", 0.5, 0.5, 0.5], ["Sb", "4d", 0.75, 0.75, 0.75]]}}, "notes_on_the_results": {"notes": ["Its volume ends 5% larger than in the measured structure from which it began, which is beyond the usual error.", "Learned potentials relaxed some other structures of this formula and put them higher, and DFT didn't calculate them, so one may still be lower. The nearest is in space group Cmcm, and is estimated to lie about 20 meV per atom higher.", "The relaxed crystal is itself among the listed phases, one from the Materials Project, and the Materials Project or the COD lists a sample in its space group.", "No moments survive from a start with parallel spins.", "It has no gap, as the valence and conduction bands overlap, by at least 0.24 eV.", "With spin–orbit coupling it has no gap, as the valence and conduction bands overlap by at least 0.37 eV. Without it there is none, as they overlap by at least 0.24 eV. The two overlaps come from different k-points, so a change in them needn't all be the coupling's."]}, "run_times": {"relaxation_and_ground_state": ["r²SCAN single point, 3 runs (4 atoms): from 4 s (432 k-points, light settings) to 6 s (432 k-points, spin-polarised, light settings) on 4 vCPUs (AMD EPYC), summing to 15 s.", "r²SCAN relaxation, 2 runs (4 atoms): 7 s (8×8×8 k-mesh, 4 steps) and 10 s (14×14×14 k-mesh, 2 steps) on 4 vCPUs (AMD EPYC).", "r²SCAN single point with band energies, 4 runs (4 atoms, 9×9×9 k-mesh): from 5 s (bands at 12 k-points) to 8 s (bands at 332 k-points) on 4 vCPUs (AMD EPYC), summing to 26 s.", "r²SCAN single point with density of states (4 atoms, 2,000 k-points): 7 s on 4 vCPUs (AMD EPYC).", "r²SCAN+SOC single point with density of states (4 atoms, 2,000 k-points): 8 s on 16 vCPUs (AMD EPYC).", "r²SCAN+SOC single point with band energies (4 atoms, 2,000 k-points, bands at 8 k-points): 17 s on 4 vCPUs (AMD EPYC).", "Together these used 7.6 vCPU-minutes."]}}